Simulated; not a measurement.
{"formula": "RbKHgF6", "space_group": "P3m1", "property": "magnetic ordering temperature, exchange couplings and magnons", "method": {"name": "r²SCAN fit to collinear orders' energies, with a classical Monte Carlo", "program": "The DFT code and UppASD 6.0.2", "known_error": "Our tests had too few crystals with such spins to give its error."}, "notes": ["These values belong to the calculated collinear order, which may well not be the real one, and another order would have others.", "The couplings are from the energies of collinear orders, with the relaxed crystal held. 14 runs were made, in cells of up to 36 atoms. The k-meshes have 16 to 36 points.", "The model leaves out anisotropy, which can hold a collinear order against a small gain.", "The Curie–Weiss temperature is much rougher than an ordering temperature, and can have the wrong sign where couplings compete.", "A coupling's neighbours are the number of such pairs that an atom of its first site has, on average.", "With the same couplings, quantum spins S would have mean-field and Curie–Weiss temperatures (S + 1)/S times as large as these classical ones.", "The values leave out spin–orbit coupling.", "The remaining notes are on the crystal's structure and ground state.", "The gap of a halide in r²SCAN is typically 25 to 35% too narrow, by our tests.", "r²SCAN can choose the wrong magnetic order, or give one to a crystal that really has none."], "caution": "Some of these results are doubtful; see the notes after them.", "values": {"neel_temperature_K": null, "mean_field_temperature_K": null, "curie_weiss_temperature_K": -53, "model_keeps_the_order": false, "magnon_bandwidth_meV": null, "mean_spins_with_what_they_induce_μB": {"Hg": 2.0}, "chief_couplings": [{"pair": "Hg–Hg", "distance_Å": 4.68, "neighbours": 2, "spins": "parallel", "J_meV": 0.09}, {"pair": "Hg–Hg", "distance_Å": 6.03, "neighbours": 6, "spins": "67% opposed", "J_meV": -2.37}, {"pair": "Hg–Hg", "distance_Å": 7.63, "neighbours": 12, "spins": "67% opposed", "J_meV": 0.02}]}, "structure": {"cell": {"a": 6.025, "c": 4.679}, "sites": [["Rb", "1a", 0, 0, 0], ["K", "1b", "1/3", "2/3", 0.4429], ["Hg", "1c", "2/3", "1/3", 0.7233], ["F", "3d", 0.4952, 0.5048, 0.9502], ["F", "3d", 0.835, 0.165, 0.4871]], "relaxed_in": "r²SCAN", "starting_structure": "a calculated one from the Alexandria database"}, "ground_state": {"method": "r²SCAN", "program": "dft", "energy_above_hull_meV_per_atom": 3, "magnetic_order": "antiferromagnetic"}, "notes_on_the_results": {"notes": ["No d or f shell in it has a moment of over 0.25 μB, so the model takes the atoms with the largest moments for its spins. Such moments needn't act as rigid spins, so its temperatures may be far off.", "They are fitted to E = −Σ J e·e over pairs of unit vectors, so a positive J favours parallel spins. There are 4 couplings, out to 9.4 Å, which take in those of longer bonds. Of the couplings, 1 is too small to tell from none, and taken as none. The fit misses the energies by 0.01 meV per spin, where those energies span 9.7 meV per spin.", "All of one atom's couplings add up to: Hg +4.82 meV. In such a sum each counts as positive where it favours this order. In the model, parallel spins lie 9.3 meV per spin above this order, with the structure held.", "Cooled in UppASD, the model ends in a spiral or canted state, 1.2 meV per spin below this order. That gain is 32.5% of the cooled state's energy. In that state the Hg–Hg pairs at 6.03 Å that are parallel in this order have a mean cosine of −0.50, and the Hg–Hg pairs at 6.03 Å that are opposed in this order have a mean cosine of −0.50.", "In a classical Monte Carlo (UppASD) the cooled state orders at 9.4 K, against 28 K in mean field. Since that state isn't the collinear order that was calculated, neither of its temperatures is given as a value. In one direction its order has next to no stiffness, since its layers or chains are hardly coupled or since couplings cancel, and a lone layer or chain of such spins never quite orders. So the Monte Carlo's figure is only an estimate: the temperature at which the order spreads across the finite sample that was simulated, or across one of its layers. Whether and where the real crystal orders would depend on its anisotropy and on quantum fluctuations, which are left out.", "The remaining notes are on the crystal's structure and ground state.", "The crystal's relaxation began in space group P3 with 9 atoms in the primitive cell, and ended within 0.03 Å of the higher symmetry of space group P3m1."]}, "run_times": {"this_property": ["r²SCAN single point, 12 runs (spin-polarised): from 7 s (18 atoms, 32 k-points) to 25 s (36 atoms, 16 k-points) on 16 vCPUs, summing to 2.9 min.", "r²SCAN single point, 2 runs (18 atoms, 36 k-points, spin-polarised): 17 to 18 s each on 4 vCPUs (Intel Xeon).", "UppASD, classical Heisenberg Monte Carlo temperature scan with the model's ground state (2 spins and 20 couplings per cell, supercells of some thousands of spins): 30 s on 16 vCPUs (AMD EPYC).", "Together these used 56 vCPU-minutes."]}}